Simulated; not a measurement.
{"material": "amorphous Hf₀.₅Sr₀.₅O₁.₀₉N₀.₂₇ on 4H-SiC", "family": "amorphous insulators on GaN and silicon carbide", "design": {"channel": "4H-SiC", "host": "Sr", "guest": "Hf", "share": 0.5, "nitrogen": 0.2}, "what": "one periodic stack of amorphous Hf₀.₅Sr₀.₅O₁.₀₉N₀.₂₇ and 4H-SiC(0001), with two interfaces", "formula": "Hf21Sr21C120H24N14O54Si120", "method": "Quenched from the melt with the learned potential PET-MAD, and partly relaxed in r²SCAN with the channel's inner planes held. The barriers use this stack's line-up, HSE06 edges for the channel, and dielectric-dependent PBE0 edges for the vibrating glass. The channel is two mirrored halves, whose backs are capped with hydrogen and face each other across a gap.", "check_against_measurements": {"summary": "Barriers for holes were compared with 18 photoemission values from three groups, mostly of simple oxides on GaN. A change of insulator within one group's values was 0.63 eV off, against 1.03 eV for predicting no change, but among the metal oxides alone it was hardly better than predicting no change. Barriers for electrons failed the same check (1.6 eV off, no better than no change), and oxynitrides, the interface's own dipole and the other properties are unchecked.", "properties": {"barrier for holes": {"bar": "missed, with an error in a change of 0.63 eV, where 0.5 was allowed and predicting no change gives 1.03", "least_change_taken_as_resolved": "0.65 eV"}}, "failed": {"barrier for electrons": "an error in a change of 1.63 eV, against a bar of 0.50 and 1.60 for predicting no change"}}, "known_limit": "Against 12 measured cases on GaN and SiC, ten of this method's conduction edges were within about 0.8 eV, as often high as low. MgO's was about 3 eV too low, and that of an oxide of Al and Ti 1.5 eV too high. So a change in the barrier for electrons between insulators was no better than predicting none.", "caveats": ["By our own rule, a cell is partly crystallised if its cations' strongest Bragg peak is over half a perfect crystal's. Glassy ones have 0.15 to 0.4 of it, and some lie between.", "The hybrid's gaps of these glasses can miss those of real films by about 2 eV either way. Silica's is 9.9 eV against a measured 8.9 (Afanas'ev and Stesmans, 2000), and MgO's barriers on GaN are 2.3 eV for holes and 0.1 for electrons, against a measured 1.2 and 2.8 (Supardan and colleagues, 2019)."], "against_photoemission": "This very pair wasn't compared. In the check's Al₂Hf₂O₇ on 4H-SiC, the insulator's conduction edge over the channel's valence edge is 0.24 eV below one group's measured value, and the barrier for holes is 1.01 eV above one group's measured value. In the check's HfO₂ on 4H-SiC, the insulator's conduction edge over the channel's valence edge is 0.23 eV above one group's measured value, and the barrier for holes is 0.57 eV above one group's measured value. Nitrogen moves the valence edge, and this design may miss by another amount.", "quench_ps": 13.8, "partly_crystallised": false, "strongest_bragg_peak_of_the_cations": 0.265, "barriers_ev": {"electrons": 0.575, "holes": 0.449}, "r2scan_gap_at_one_k_point_ev": 0.609, "largest_force_left_ev_angstrom": 0.377, "structure_from_learned_potential": {"lattice_angstrom": [[9.228, 5.328, 0.0], [-9.228, 5.328, 0.0], [0.0, 0.0, 47.629]], "sites_fractional": [["Si", 0.999, 0.5081, 0.5777], ["Si", 0.17, 0.8401, 0.5755], ["Si", 0.9984, 0.0059, 0.5674], ["Si", 0.1674, 0.3442, 0.5775], ["Si", 0.3337, 0.6735, 0.5763], ["Si", 0.3256, 0.1678, 0.5773], ["Si", 0.4946, 0.5004, 0.5765], ["Si", 0.6729, 0.8332, 0.5763], ["Si", 0.4999, 0.0072, 0.5774], ["Si", 0.6626, 0.3375, 0.5787], ["Si", 0.8308, 0.6656, 0.5676], ["Si", 0.8338, 0.1718, 0.5766], ["C", 0.166, 0.672, 0.5621], ["C", 0.333, 0.0053, 0.5624], ["C", 0.1644, 0.1741, 0.5621], ["C", 0.3327, 0.5047, 0.5624], ["C", 0.5054, 0.839, 0.5638], ["C", 0.4956, 0.3343, 0.5637], ["C", 0.6634, 0.6649, 0.5617], ["C", 0.831, 0.0033, 0.5614], ["C", 0.6673, 0.1728, 0.5635], ["C", 0.8307, 0.4997, 0.562], ["C", 0.9989, 0.8365, 0.5624], ["C", 0.0001, 0.3397, 0.5636], ["Si", 0.1672, 0.6674, 0.5229], ["Si", 0.3344, 0.0011, 0.523], ["Si", 0.1671, 0.1692, 0.522], ["Si", 0.3327, 0.5005, 0.523], ["Si", 0.5008, 0.8346, 0.5235], ["Si", 0.4991, 0.3327, 0.5236], ["Si", 0.6646, 0.6655, 0.5217], ["Si", 0.832, 0.0011, 0.5216], ["Si", 0.6664, 0.1681, 0.5235], ["Si", 0.8325, 0.4985, 0.5221], ["Si", 0.0006, 0.8336, 0.5212], ["Si", 0.0005, 0.3352, 0.5235], ["C", 0.1667, 0.5, 0.5094], ["C", 0.3333, 0.8333, 0.5094], ["C", 0.1667, 1.0, 0.5094], ["C", 0.3333, 0.3333, 0.5094], ["C", 0.5, 0.6667, 0.5094], ["C", 0.5, 0.1667, 0.5094], ["C", 0.6667, 0.5, 0.5094], ["C", 0.8333, 0.8333, 0.5094], ["C", 0.6667, 1.0, 0.5094], ["C", 0.8333, 0.3333, 0.5094], ["C", 0.0, 0.6667, 0.5094], ["C", 0.0, 0.1667, 0.5094], ["Si", 0.1667, 0.5, 0.4696], ["Si", 0.3333, 0.8333, 0.4696], ["Si", 0.1667, 1.0, 0.4696], ["Si", 0.3333, 0.3333, 0.4696], ["Si", 0.5, 0.6667, 0.4696], ["Si", 0.5, 0.1667, 0.4696], ["Si", 0.6667, 0.5, 0.4696], ["Si", 0.8333, 0.8333, 0.4696], ["Si", 0.6667, 1.0, 0.4696], ["Si", 0.8333, 0.3333, 0.4696], ["Si", 0.0, 0.6667, 0.4696], ["Si", 0.0, 0.1667, 0.4696], ["C", 0.1667, 0.6667, 0.4564], ["C", 0.3333, 0.0, 0.4564], ["C", 0.1667, 0.1667, 0.4564], ["C", 0.3333, 0.5, 0.4564], ["C", 0.5, 0.8333, 0.4564], ["C", 0.5, 0.3333, 0.4564], ["C", 0.6667, 0.6667, 0.4564], ["C", 0.8333, 0.0, 0.4564], ["C", 0.6667, 0.1667, 0.4564], ["C", 0.8333, 0.5, 0.4564], ["C", 0.0, 0.8333, 0.4564], ["C", 0.0, 0.3333, 0.4564], ["Si", 0.1667, 0.6667, 0.4168], ["Si", 0.3333, 0.0, 0.4168], ["Si", 0.1667, 0.1667, 0.4168], ["Si", 0.3333, 0.5, 0.4168], ["Si", 0.5, 0.8333, 0.4168], ["Si", 0.5, 0.3333, 0.4168], ["Si", 0.6667, 0.6667, 0.4168], ["Si", 0.8333, 0.0, 0.4168], ["Si", 0.6667, 0.1667, 0.4168], ["Si", 0.8333, 0.5, 0.4168], ["Si", 0.0, 0.8333, 0.4168], ["Si", 0.0, 0.3333, 0.4168], ["C", 1.0, 0.5, 0.4037], ["C", 0.1667, 0.8333, 0.4037], ["C", 0.0, 0.0, 0.4037], ["C", 0.1667, 0.3333, 0.4037], ["C", 0.3333, 0.6667, 0.4037], ["C", 0.3333, 0.1667, 0.4037], ["C", 0.5, 0.5, 0.4037], ["C", 0.6667, 0.8333, 0.4037], ["C", 0.5, 1.0, 0.4037], ["C", 0.6667, 0.3333, 0.4037], ["C", 0.8333, 0.6667, 0.4037], ["C", 0.8333, 0.1667, 0.4037], ["Si", 1.0, 0.5, 0.3639], ["Si", 0.1667, 0.8333, 0.3639], ["Si", 0.0, 0.0, 0.3639], ["Si", 0.1667, 0.3333, 0.3639], ["Si", 0.3333, 0.6667, 0.3639], ["Si", 0.3333, 0.1667, 0.3639], ["Si", 0.5, 0.5, 0.3639], ["Si", 0.6667, 0.8333, 0.3639], ["Si", 0.5, 1.0, 0.3639], ["Si", 0.6667, 0.3333, 0.3639], ["Si", 0.8333, 0.6667, 0.3639], ["Si", 0.8333, 0.1667, 0.3639], ["C", 0.1667, 0.6667, 0.3507], ["C", 0.3333, 0.0, 0.3507], ["C", 0.1667, 0.1667, 0.3507], ["C", 0.3333, 0.5, 0.3507], ["C", 0.5, 0.8333, 0.3507], ["C", 0.5, 0.3333, 0.3507], ["C", 0.6667, 0.6667, 0.3507], ["C", 0.8333, 0.0, 0.3507], ["C", 0.6667, 0.1667, 0.3507], ["C", 0.8333, 0.5, 0.3507], ["C", 0.0, 0.8333, 0.3507], ["C", 0.0, 0.3333, 0.3507], ["H", 0.1667, 0.6667, 0.3282], ["H", 0.3333, 0.0, 0.3282], ["H", 0.1667, 0.1667, 0.3282], ["H", 0.3333, 0.5, 0.3282], ["H", 0.5, 0.8333, 0.3282], ["H", 0.5, 0.3333, 0.3282], ["H", 0.6667, 0.6667, 0.3282], ["H", 0.8333, 0.0, 0.3282], ["H", 0.6667, 0.1667, 0.3282], ["H", 0.8333, 0.5, 0.3282], ["H", 0.0, 0.8333, 0.3282], ["H", 0.0, 0.3333, 0.3282], ["Si", 0.0038, 0.5024, 0.9968], ["Si", 0.1789, 0.8318, 0.9982], ["Si", 0.9985, 0.9951, 0.9988], ["Si", 0.1602, 0.3287, 0.0118], ["Si", 0.3447, 0.6504, 0.001], ["Si", 0.3352, 0.1724, 0.001], ["Si", 0.4853, 0.5132, 0.0008], ["Si", 0.6709, 0.8367, 0.998], ["Si", 0.5018, 0.0077, 0.9966], ["Si", 0.6644, 0.3389, 0.9973], ["Si", 0.8335, 0.6658, 0.9973], ["Si", 0.8324, 0.1618, 0.9973], ["C", 0.1735, 0.6614, 0.0116], ["C", 0.3365, 0.0046, 0.0128], ["C", 0.1632, 0.162, 0.0136], ["C", 0.3246, 0.4903, 0.0194], ["C", 0.5018, 0.8353, 0.011], ["C", 0.5003, 0.3429, 0.0121], ["C", 0.6666, 0.6689, 0.012], ["C", 0.835, 0.0002, 0.0126], ["C", 0.6696, 0.1711, 0.0111], ["C", 0.8352, 0.5007, 0.0112], ["C", 0.0043, 0.8311, 0.0113], ["C", 0.9942, 0.3312, 0.0121], ["Si", 0.1678, 0.6659, 0.052], ["Si", 0.3344, 0.0005, 0.0523], ["Si", 0.1662, 0.1643, 0.0541], ["Si", 0.3333, 0.4999, 0.0567], ["Si", 0.5003, 0.8347, 0.0518], ["Si", 0.5013, 0.3358, 0.0523], ["Si", 0.6673, 0.6671, 0.0522], ["Si", 0.8327, 0.9993, 0.0523], ["Si", 0.667, 0.1672, 0.0516], ["Si", 0.8337, 0.5005, 0.0516], ["Si", 0.0004, 0.8323, 0.0518], ["Si", 0.9974, 0.3335, 0.0535], ["C", 0.1667, 0.5, 0.066], ["C", 0.3333, 0.8333, 0.066], ["C", 0.1667, 1.0, 0.066], ["C", 0.3333, 0.3333, 0.066], ["C", 0.5, 0.6667, 0.066], ["C", 0.5, 0.1667, 0.066], ["C", 0.6667, 0.5, 0.066], ["C", 0.8333, 0.8333, 0.066], ["C", 0.6667, 1.0, 0.066], ["C", 0.8333, 0.3333, 0.066], ["C", 0.0, 0.6667, 0.066], ["C", 0.0, 0.1667, 0.066], ["Si", 0.1667, 0.5, 0.1057], ["Si", 0.3333, 0.8333, 0.1057], ["Si", 0.1667, 1.0, 0.1057], ["Si", 0.3333, 0.3333, 0.1057], ["Si", 0.5, 0.6667, 0.1057], ["Si", 0.5, 0.1667, 0.1057], ["Si", 0.6667, 0.5, 0.1057], ["Si", 0.8333, 0.8333, 0.1057], ["Si", 0.6667, 1.0, 0.1057], ["Si", 0.8333, 0.3333, 0.1057], ["Si", 0.0, 0.6667, 0.1057], ["Si", 0.0, 0.1667, 0.1057], ["C", 0.1667, 0.6667, 0.119], ["C", 0.3333, 0.0, 0.119], ["C", 0.1667, 0.1667, 0.119], ["C", 0.3333, 0.5, 0.119], ["C", 0.5, 0.8333, 0.119], ["C", 0.5, 0.3333, 0.119], ["C", 0.6667, 0.6667, 0.119], ["C", 0.8333, 0.0, 0.119], ["C", 0.6667, 0.1667, 0.119], ["C", 0.8333, 0.5, 0.119], ["C", 0.0, 0.8333, 0.119], ["C", 0.0, 0.3333, 0.119], ["Si", 0.1667, 0.6667, 0.1586], ["Si", 0.3333, 0.0, 0.1586], ["Si", 0.1667, 0.1667, 0.1586], ["Si", 0.3333, 0.5, 0.1586], ["Si", 0.5, 0.8333, 0.1586], ["Si", 0.5, 0.3333, 0.1586], ["Si", 0.6667, 0.6667, 0.1586], ["Si", 0.8333, 0.0, 0.1586], ["Si", 0.6667, 0.1667, 0.1586], ["Si", 0.8333, 0.5, 0.1586], ["Si", 0.0, 0.8333, 0.1586], ["Si", 0.0, 0.3333, 0.1586], ["C", 1.0, 0.5, 0.1717], ["C", 0.1667, 0.8333, 0.1717], ["C", 0.0, 0.0, 0.1717], ["C", 0.1667, 0.3333, 0.1717], ["C", 0.3333, 0.6667, 0.1717], ["C", 0.3333, 0.1667, 0.1717], ["C", 0.5, 0.5, 0.1717], ["C", 0.6667, 0.8333, 0.1717], ["C", 0.5, 1.0, 0.1717], ["C", 0.6667, 0.3333, 0.1717], ["C", 0.8333, 0.6667, 0.1717], ["C", 0.8333, 0.1667, 0.1717], ["Si", 1.0, 0.5, 0.2115], ["Si", 0.1667, 0.8333, 0.2115], ["Si", 0.0, 0.0, 0.2115], ["Si", 0.1667, 0.3333, 0.2115], ["Si", 0.3333, 0.6667, 0.2115], ["Si", 0.3333, 0.1667, 0.2115], ["Si", 0.5, 0.5, 0.2115], ["Si", 0.6667, 0.8333, 0.2115], ["Si", 0.5, 1.0, 0.2115], ["Si", 0.6667, 0.3333, 0.2115], ["Si", 0.8333, 0.6667, 0.2115], ["Si", 0.8333, 0.1667, 0.2115], ["C", 0.1667, 0.6667, 0.2247], ["C", 0.3333, 0.0, 0.2247], ["C", 0.1667, 0.1667, 0.2247], ["C", 0.3333, 0.5, 0.2247], ["C", 0.5, 0.8333, 0.2247], ["C", 0.5, 0.3333, 0.2247], ["C", 0.6667, 0.6667, 0.2247], ["C", 0.8333, 0.0, 0.2247], ["C", 0.6667, 0.1667, 0.2247], ["C", 0.8333, 0.5, 0.2247], ["C", 0.0, 0.8333, 0.2247], ["C", 0.0, 0.3333, 0.2247], ["H", 0.1667, 0.6667, 0.2472], ["H", 0.3333, 0.0, 0.2472], ["H", 0.1667, 0.1667, 0.2472], ["H", 0.3333, 0.5, 0.2472], ["H", 0.5, 0.8333, 0.2472], ["H", 0.5, 0.3333, 0.2472], ["H", 0.6667, 0.6667, 0.2472], ["H", 0.8333, 0.0, 0.2472], ["H", 0.6667, 0.1667, 0.2472], ["H", 0.8333, 0.5, 0.2472], ["H", 0.0, 0.8333, 0.2472], ["H", 0.0, 0.3333, 0.2472], ["Sr", 0.4177, 0.7903, 0.9417], ["Sr", 0.8768, 0.346, 0.7735], ["O", 0.669, 0.3567, 0.6121], ["O", 0.6683, 0.611, 0.6952], ["Sr", 0.2866, 0.4614, 0.8742], ["O", 0.4965, 0.5175, 0.6107], ["O", 0.3605, 0.3973, 0.6697], ["O", 0.5305, 0.9393, 0.696], ["Hf", 0.4588, 0.1598, 0.9405], ["Sr", 0.6396, 0.9551, 0.638], ["Sr", 0.8675, 0.4251, 0.8475], ["O", 0.4775, 0.0608, 0.7479], ["Sr", 0.1289, 0.2788, 0.7007], ["Hf", 0.5535, 0.8382, 0.8729], ["Hf", 0.0539, 0.8672, 0.6856], ["O", 0.0003, 0.0042, 0.9644], ["N", 0.2944, 0.6999, 0.7226], ["O", 0.2349, 0.6564, 0.8338], ["Sr", 0.734, 0.8777, 0.6943], ["O", 0.5321, 0.6533, 0.8569], ["O", 0.2367, 0.839, 0.6654], ["O", 0.9216, 0.8824, 0.9083], ["O", 0.9688, 0.146, 0.777], ["O", 0.3431, 0.7103, 0.893], ["Hf", 0.3551, 0.7553, 0.683], ["O", 0.0159, 0.0388, 0.8483], ["O", 0.2914, 0.223, 0.8678], ["O", 0.2237, 0.1579, 0.7926], ["Sr", 0.8275, 0.3266, 0.9322], ["N", 0.5048, 0.028, 0.9612], ["O", 0.8278, 0.6636, 0.9632], ["O", 0.7091, 0.9402, 0.8427], ["Hf", 0.1168, 0.0635, 0.8906], ["O", 0.582, 0.288, 0.6779], ["N", 0.9479, 0.8861, 0.7245], ["N", 0.6789, 0.9222, 0.7477], ["O", 0.4984, 0.0184, 0.6111], ["N", 0.4141, 0.5829, 0.9723], ["O", 0.0949, 0.3014, 0.8249], ["Hf", 0.9008, 0.0958, 0.8205], ["Sr", 0.0278, 0.1003, 0.6356], ["Hf", 0.8281, 0.6426, 0.7276], ["Hf", 0.5506, 0.4391, 0.7639], ["N", 0.3786, 0.34, 0.7346], ["N", 0.7256, 0.662, 0.7658], ["O", 0.9667, 0.5398, 0.8073], ["Sr", 0.5397, 0.0786, 0.8021], ["N", 0.1179, 0.839, 0.801], ["O", 0.6029, 0.3321, 0.7901], ["Sr", 0.2133, 0.3202, 0.9467], ["Sr", 0.8386, 0.331, 0.6442], ["O", 0.9627, 0.3597, 0.7222], ["O", 0.0226, 0.5875, 0.885], ["Hf", 0.0686, 0.5744, 0.7243], ["O", 0.2047, 0.8249, 0.9652], ["O", 0.162, 0.8467, 0.6092], ["O", 0.3895, 0.4408, 0.9151], ["Hf", 0.4705, 0.876, 0.743], ["Sr", 0.5704, 0.732, 0.8038], ["Hf", 0.5087, 0.4028, 0.6984], ["Sr", 0.5101, 0.3942, 0.833], ["O", 0.8587, 0.8866, 0.8026], ["N", 0.987, 0.5252, 0.6125], ["O", 0.914, 0.8542, 0.6583], ["O", 0.1888, 0.0809, 0.6836], ["N", 0.1641, 0.9119, 0.8656], ["Sr", 0.7215, 0.6233, 0.6401], ["Sr", 0.6044, 0.6033, 0.9369], ["O", 0.7125, 0.8273, 0.6089], ["N", 0.9759, 0.6244, 0.7561], ["O", 0.1791, 0.3525, 0.6119], ["O", 0.495, 0.7076, 0.6612], ["O", 0.6718, 0.4203, 0.7313], ["Hf", 0.8538, 0.9908, 0.9351], ["O", 0.3331, 0.1972, 0.9673], ["O", 0.2895, 0.1603, 0.6099], ["O", 0.398, 0.8086, 0.7832], ["Hf", 0.3975, 0.0958, 0.8767], ["N", 0.3253, 0.6735, 0.6117], ["Sr", 0.0318, 0.7548, 0.9318], ["O", 0.577, 0.2197, 0.9021], ["Hf", 0.1618, 0.6825, 0.6309], ["O", 0.6875, 0.8482, 0.9634], ["O", 0.8646, 0.1291, 0.6705], ["O", 0.7703, 0.5897, 0.8303], ["Hf", 0.1802, 0.018, 0.8259], ["O", 0.6467, 0.3388, 0.9624], ["Hf", 0.8949, 0.6797, 0.7949], ["Sr", 0.2559, 0.0713, 0.7468], ["O", 0.4443, 0.9414, 0.8635], ["O", 0.8403, 0.1566, 0.6102], ["Hf", 0.1784, 0.6747, 0.7946], ["O", 0.664, 0.8919, 0.9086], ["N", 0.9738, 0.6458, 0.6965], ["O", 0.006, 0.4937, 0.9628], ["O", 0.1529, 0.4888, 0.7744], ["Hf", 0.1946, 0.3333, 0.7891], ["Sr", 0.3889, 0.1075, 0.6478], ["Hf", 0.3452, 0.5213, 0.6382], ["O", 0.0148, 0.1649, 0.9124], ["Hf", 0.8566, 0.9272, 0.7602], ["O", 0.198, 0.5569, 0.6622], ["Hf", 0.2067, 0.7439, 0.8682], ["Sr", 0.8271, 0.7898, 0.8596], ["N", 0.2764, 0.0556, 0.9137], ["Sr", 0.6915, 0.2015, 0.7114], ["O", 0.7927, 0.204, 0.8179], ["O", 0.8485, 0.1569, 0.9626], ["O", 0.4151, 0.469, 0.7947], ["O", 0.3999, 0.1259, 0.8329]]}, "structure_after_r2scan": {"lattice_angstrom": [[9.228, 5.328, 0.0], [-9.228, 5.328, 0.0], [0.0, 0.0, 47.629]], "sites_fractional": [["Si", 0.9974, 0.5023, 0.5778], ["Si", 0.172, 0.8355, 0.5764], ["Si", 0.0003, 0.0036, 0.5663], ["Si", 0.1649, 0.3371, 0.5775], ["Si", 0.3346, 0.6677, 0.5774], ["Si", 0.3267, 0.1639, 0.5771], ["Si", 0.4939, 0.4958, 0.5764], ["Si", 0.6765, 0.8322, 0.5767], ["Si", 0.4999, 0.0057, 0.5775], ["Si", 0.6623, 0.3361, 0.5781], ["Si", 0.8314, 0.6635, 0.5674], ["Si", 0.8314, 0.1683, 0.5763], ["C", 0.1669, 0.6679, 0.5627], ["C", 0.3325, 0.0013, 0.5624], ["C", 0.1654, 0.1707, 0.5617], ["C", 0.3319, 0.5002, 0.5627], ["C", 0.506, 0.8363, 0.5646], ["C", 0.4955, 0.3315, 0.5633], ["C", 0.6638, 0.6627, 0.562], ["C", 0.8326, 0.0012, 0.5613], ["C", 0.6665, 0.1708, 0.5632], ["C", 0.8315, 0.4982, 0.5618], ["C", 0.0009, 0.834, 0.5625], ["C", 0.9988, 0.3353, 0.5634], ["Si", 0.1678, 0.6667, 0.5234], ["Si", 0.3344, 0.0001, 0.5232], ["Si", 0.1672, 0.1689, 0.5218], ["Si", 0.3322, 0.4997, 0.5233], ["Si", 0.501, 0.834, 0.524], ["Si", 0.4989, 0.332, 0.5235], ["Si", 0.6644, 0.6648, 0.5218], ["Si", 0.8323, 0.001, 0.5216], ["Si", 0.6662, 0.1679, 0.5236], ["Si", 0.8324, 0.4982, 0.522], ["Si", 0.0012, 0.833, 0.521], ["Si", 0.0004, 0.3347, 0.5236], ["C", 0.1667, 0.5, 0.5094], ["C", 0.3333, 0.8333, 0.5094], ["C", 0.1667, 1.0, 0.5094], ["C", 0.3333, 0.3333, 0.5094], ["C", 0.5, 0.6667, 0.5094], ["C", 0.5, 0.1667, 0.5094], ["C", 0.6667, 0.5, 0.5094], ["C", 0.8333, 0.8333, 0.5094], ["C", 0.6667, 1.0, 0.5094], ["C", 0.8333, 0.3333, 0.5094], ["C", 0.0, 0.6667, 0.5094], ["C", 0.0, 0.1667, 0.5094], ["Si", 0.1667, 0.5, 0.4696], ["Si", 0.3333, 0.8333, 0.4696], ["Si", 0.1667, 1.0, 0.4696], ["Si", 0.3333, 0.3333, 0.4696], ["Si", 0.5, 0.6667, 0.4696], ["Si", 0.5, 0.1667, 0.4696], ["Si", 0.6667, 0.5, 0.4696], ["Si", 0.8333, 0.8333, 0.4696], ["Si", 0.6667, 1.0, 0.4696], ["Si", 0.8333, 0.3333, 0.4696], ["Si", 0.0, 0.6667, 0.4696], ["Si", 0.0, 0.1667, 0.4696], ["C", 0.1667, 0.6667, 0.4564], ["C", 0.3333, 0.0, 0.4564], ["C", 0.1667, 0.1667, 0.4564], ["C", 0.3333, 0.5, 0.4564], ["C", 0.5, 0.8333, 0.4564], ["C", 0.5, 0.3333, 0.4564], ["C", 0.6667, 0.6667, 0.4564], ["C", 0.8333, 0.0, 0.4564], ["C", 0.6667, 0.1667, 0.4564], ["C", 0.8333, 0.5, 0.4564], ["C", 0.0, 0.8333, 0.4564], ["C", 0.0, 0.3333, 0.4564], ["Si", 0.1667, 0.6667, 0.4168], ["Si", 0.3333, 0.0, 0.4168], ["Si", 0.1667, 0.1667, 0.4168], ["Si", 0.3333, 0.5, 0.4168], ["Si", 0.5, 0.8333, 0.4168], ["Si", 0.5, 0.3333, 0.4168], ["Si", 0.6667, 0.6667, 0.4168], ["Si", 0.8333, 0.0, 0.4168], ["Si", 0.6667, 0.1667, 0.4168], ["Si", 0.8333, 0.5, 0.4168], ["Si", 0.0, 0.8333, 0.4168], ["Si", 0.0, 0.3333, 0.4168], ["C", 1.0, 0.5, 0.4037], ["C", 0.1667, 0.8333, 0.4037], ["C", 0.0, 0.0, 0.4037], ["C", 0.1667, 0.3333, 0.4037], ["C", 0.3333, 0.6667, 0.4037], ["C", 0.3333, 0.1667, 0.4037], ["C", 0.5, 0.5, 0.4037], ["C", 0.6667, 0.8333, 0.4037], ["C", 0.5, 1.0, 0.4037], ["C", 0.6667, 0.3333, 0.4037], ["C", 0.8333, 0.6667, 0.4037], ["C", 0.8333, 0.1667, 0.4037], ["Si", 1.0, 0.5, 0.3639], ["Si", 0.1667, 0.8333, 0.3639], ["Si", 0.0, 0.0, 0.3639], ["Si", 0.1667, 0.3333, 0.3639], ["Si", 0.3333, 0.6667, 0.3639], ["Si", 0.3333, 0.1667, 0.3639], ["Si", 0.5, 0.5, 0.3639], ["Si", 0.6667, 0.8333, 0.3639], ["Si", 0.5, 1.0, 0.3639], ["Si", 0.6667, 0.3333, 0.3639], ["Si", 0.8333, 0.6667, 0.3639], ["Si", 0.8333, 0.1667, 0.3639], ["C", 0.1667, 0.6667, 0.3507], ["C", 0.3333, 0.0, 0.3507], ["C", 0.1667, 0.1667, 0.3507], ["C", 0.3333, 0.5, 0.3507], ["C", 0.5, 0.8333, 0.3507], ["C", 0.5, 0.3333, 0.3507], ["C", 0.6667, 0.6667, 0.3507], ["C", 0.8333, 0.0, 0.3507], ["C", 0.6667, 0.1667, 0.3507], ["C", 0.8333, 0.5, 0.3507], ["C", 0.0, 0.8333, 0.3507], ["C", 0.0, 0.3333, 0.3507], ["H", 0.1667, 0.6667, 0.3282], ["H", 0.3333, 0.0, 0.3282], ["H", 0.1667, 0.1667, 0.3282], ["H", 0.3333, 0.5, 0.3282], ["H", 0.5, 0.8333, 0.3282], ["H", 0.5, 0.3333, 0.3282], ["H", 0.6667, 0.6667, 0.3282], ["H", 0.8333, 0.0, 0.3282], ["H", 0.6667, 0.1667, 0.3282], ["H", 0.8333, 0.5, 0.3282], ["H", 0.0, 0.8333, 0.3282], ["H", 0.0, 0.3333, 0.3282], ["Si", 0.0007, 0.5003, 0.9973], ["Si", 0.1778, 0.8297, 0.9986], ["Si", 0.9991, 0.9943, 0.9994], ["Si", 0.1628, 0.3313, 0.0111], ["Si", 0.3415, 0.6491, 0.0008], ["Si", 0.3331, 0.1683, 0.0011], ["Si", 0.4837, 0.5106, 0.0011], ["Si", 0.6709, 0.8358, 0.9983], ["Si", 0.502, 0.0109, 0.9961], ["Si", 0.6633, 0.3389, 0.9969], ["Si", 0.8331, 0.6657, 0.9977], ["Si", 0.835, 0.1609, 0.997], ["C", 0.171, 0.6592, 0.0121], ["C", 0.3355, 0.0026, 0.0131], ["C", 0.1633, 0.163, 0.0138], ["C", 0.3254, 0.4917, 0.0196], ["C", 0.5008, 0.835, 0.0104], ["C", 0.4981, 0.3402, 0.0119], ["C", 0.6653, 0.6674, 0.0121], ["C", 0.8351, 0.999, 0.0128], ["C", 0.671, 0.1717, 0.0107], ["C", 0.8333, 0.4999, 0.0115], ["C", 0.0041, 0.8303, 0.0117], ["C", 0.9953, 0.331, 0.0123], ["Si", 0.1675, 0.6653, 0.052], ["Si", 0.3344, 0.0003, 0.0523], ["Si", 0.1661, 0.1648, 0.0541], ["Si", 0.333, 0.4997, 0.0568], ["Si", 0.4997, 0.8346, 0.0515], ["Si", 0.501, 0.3355, 0.0522], ["Si", 0.6669, 0.6665, 0.0521], ["Si", 0.8324, 0.999, 0.0523], ["Si", 0.6674, 0.1674, 0.0512], ["Si", 0.8333, 0.5002, 0.0516], ["Si", 0.0003, 0.8321, 0.0518], ["Si", 0.9976, 0.3332, 0.0534], ["C", 0.1667, 0.5, 0.066], ["C", 0.3333, 0.8333, 0.066], ["C", 0.1667, 1.0, 0.066], ["C", 0.3333, 0.3333, 0.066], ["C", 0.5, 0.6667, 0.066], ["C", 0.5, 0.1667, 0.066], ["C", 0.6667, 0.5, 0.066], ["C", 0.8333, 0.8333, 0.066], ["C", 0.6667, 1.0, 0.066], ["C", 0.8333, 0.3333, 0.066], ["C", 0.0, 0.6667, 0.066], ["C", 0.0, 0.1667, 0.066], ["Si", 0.1667, 0.5, 0.1057], ["Si", 0.3333, 0.8333, 0.1057], ["Si", 0.1667, 1.0, 0.1057], ["Si", 0.3333, 0.3333, 0.1057], ["Si", 0.5, 0.6667, 0.1057], ["Si", 0.5, 0.1667, 0.1057], ["Si", 0.6667, 0.5, 0.1057], ["Si", 0.8333, 0.8333, 0.1057], ["Si", 0.6667, 1.0, 0.1057], ["Si", 0.8333, 0.3333, 0.1057], ["Si", 0.0, 0.6667, 0.1057], ["Si", 0.0, 0.1667, 0.1057], ["C", 0.1667, 0.6667, 0.119], ["C", 0.3333, 0.0, 0.119], ["C", 0.1667, 0.1667, 0.119], ["C", 0.3333, 0.5, 0.119], ["C", 0.5, 0.8333, 0.119], ["C", 0.5, 0.3333, 0.119], ["C", 0.6667, 0.6667, 0.119], ["C", 0.8333, 0.0, 0.119], ["C", 0.6667, 0.1667, 0.119], ["C", 0.8333, 0.5, 0.119], ["C", 0.0, 0.8333, 0.119], ["C", 0.0, 0.3333, 0.119], ["Si", 0.1667, 0.6667, 0.1586], ["Si", 0.3333, 0.0, 0.1586], ["Si", 0.1667, 0.1667, 0.1586], ["Si", 0.3333, 0.5, 0.1586], ["Si", 0.5, 0.8333, 0.1586], ["Si", 0.5, 0.3333, 0.1586], ["Si", 0.6667, 0.6667, 0.1586], ["Si", 0.8333, 0.0, 0.1586], ["Si", 0.6667, 0.1667, 0.1586], ["Si", 0.8333, 0.5, 0.1586], ["Si", 0.0, 0.8333, 0.1586], ["Si", 0.0, 0.3333, 0.1586], ["C", 1.0, 0.5, 0.1717], ["C", 0.1667, 0.8333, 0.1717], ["C", 0.0, 0.0, 0.1717], ["C", 0.1667, 0.3333, 0.1717], ["C", 0.3333, 0.6667, 0.1717], ["C", 0.3333, 0.1667, 0.1717], ["C", 0.5, 0.5, 0.1717], ["C", 0.6667, 0.8333, 0.1717], ["C", 0.5, 1.0, 0.1717], ["C", 0.6667, 0.3333, 0.1717], ["C", 0.8333, 0.6667, 0.1717], ["C", 0.8333, 0.1667, 0.1717], ["Si", 1.0, 0.5, 0.2115], ["Si", 0.1667, 0.8333, 0.2115], ["Si", 0.0, 0.0, 0.2115], ["Si", 0.1667, 0.3333, 0.2115], ["Si", 0.3333, 0.6667, 0.2115], ["Si", 0.3333, 0.1667, 0.2115], ["Si", 0.5, 0.5, 0.2115], ["Si", 0.6667, 0.8333, 0.2115], ["Si", 0.5, 1.0, 0.2115], ["Si", 0.6667, 0.3333, 0.2115], ["Si", 0.8333, 0.6667, 0.2115], ["Si", 0.8333, 0.1667, 0.2115], ["C", 0.1667, 0.6667, 0.2247], ["C", 0.3333, 0.0, 0.2247], ["C", 0.1667, 0.1667, 0.2247], ["C", 0.3333, 0.5, 0.2247], ["C", 0.5, 0.8333, 0.2247], ["C", 0.5, 0.3333, 0.2247], ["C", 0.6667, 0.6667, 0.2247], ["C", 0.8333, 0.0, 0.2247], ["C", 0.6667, 0.1667, 0.2247], ["C", 0.8333, 0.5, 0.2247], ["C", 0.0, 0.8333, 0.2247], ["C", 0.0, 0.3333, 0.2247], ["H", 0.1667, 0.6667, 0.2472], ["H", 0.3333, 0.0, 0.2472], ["H", 0.1667, 0.1667, 0.2472], ["H", 0.3333, 0.5, 0.2472], ["H", 0.5, 0.8333, 0.2472], ["H", 0.5, 0.3333, 0.2472], ["H", 0.6667, 0.6667, 0.2472], ["H", 0.8333, 0.0, 0.2472], ["H", 0.6667, 0.1667, 0.2472], ["H", 0.8333, 0.5, 0.2472], ["H", 0.0, 0.8333, 0.2472], ["H", 0.0, 0.3333, 0.2472], ["Sr", 0.4364, 0.8031, 0.9419], ["Sr", 0.8766, 0.2833, 0.7733], ["O", 0.6694, 0.3605, 0.6114], ["O", 0.6643, 0.5636, 0.6939], ["Sr", 0.3004, 0.4084, 0.8767], ["O", 0.4954, 0.5085, 0.6106], ["O", 0.3576, 0.3578, 0.6693], ["O", 0.519, 0.8861, 0.6997], ["Hf", 0.4494, 0.1625, 0.9384], ["Sr", 0.5978, 0.9121, 0.638], ["Sr", 0.8959, 0.37, 0.8483], ["O", 0.4725, 0.0041, 0.7507], ["Sr", 0.1512, 0.244, 0.7053], ["Hf", 0.5557, 0.7868, 0.8741], ["Hf", 0.0471, 0.8264, 0.6872], ["O", 0.0054, 0.0032, 0.9652], ["N", 0.2836, 0.6483, 0.7241], ["O", 0.2224, 0.5916, 0.8374], ["Sr", 0.7196, 0.827, 0.6948], ["O", 0.5392, 0.5992, 0.8605], ["O", 0.236, 0.8083, 0.6668], ["O", 0.9231, 0.8482, 0.9099], ["O", 0.9656, 0.0888, 0.7785], ["O", 0.347, 0.6569, 0.8959], ["Hf", 0.343, 0.7122, 0.6849], ["O", 0.0157, 0.9817, 0.8492], ["O", 0.2944, 0.1758, 0.8677], ["O", 0.2156, 0.0946, 0.793], ["Sr", 0.8147, 0.3092, 0.933], ["N", 0.507, 0.0395, 0.9609], ["O", 0.8283, 0.6658, 0.9637], ["O", 0.7081, 0.8825, 0.8437], ["Hf", 0.1176, 0.0198, 0.8902], ["O", 0.5738, 0.2376, 0.6765], ["N", 0.9362, 0.8315, 0.7249], ["N", 0.6729, 0.8653, 0.7496], ["O", 0.4958, 0.0181, 0.611], ["N", 0.4099, 0.5777, 0.9722], ["O", 0.0919, 0.2449, 0.8269], ["Hf", 0.9004, 0.0373, 0.8214], ["Sr", 0.9701, 0.058, 0.635], ["Hf", 0.8212, 0.5913, 0.7274], ["Hf", 0.548, 0.3852, 0.7642], ["N", 0.3767, 0.2944, 0.7346], ["N", 0.7217, 0.6084, 0.7666], ["O", 0.965, 0.4767, 0.8065], ["Sr", 0.5409, 0.0231, 0.8025], ["N", 0.116, 0.7729, 0.802], ["O", 0.6054, 0.278, 0.7894], ["Sr", 0.1953, 0.2954, 0.9472], ["Sr", 0.8136, 0.3053, 0.6437], ["O", 0.9603, 0.3059, 0.7216], ["O", 0.0234, 0.5416, 0.8889], ["Hf", 0.0587, 0.5205, 0.7237], ["O", 0.2055, 0.8177, 0.966], ["O", 0.1647, 0.8332, 0.6104], ["O", 0.3971, 0.375, 0.9194], ["Hf", 0.4649, 0.8204, 0.7448], ["Sr", 0.572, 0.6735, 0.8049], ["Hf", 0.5089, 0.356, 0.6982], ["Sr", 0.5222, 0.3357, 0.8338], ["O", 0.8601, 0.8281, 0.8039], ["N", 0.9818, 0.5106, 0.6128], ["O", 0.9128, 0.8269, 0.6596], ["O", 0.1952, 0.0355, 0.6916], ["N", 0.165, 0.8603, 0.8672], ["Sr", 0.7147, 0.5942, 0.6401], ["Sr", 0.5989, 0.5826, 0.9377], ["O", 0.7234, 0.8304, 0.6093], ["N", 0.9608, 0.5599, 0.7555], ["O", 0.1711, 0.3351, 0.6118], ["O", 0.4864, 0.6683, 0.6627], ["O", 0.6629, 0.37, 0.7298], ["Hf", 0.8601, 0.9639, 0.9344], ["O", 0.3217, 0.1823, 0.9674], ["O", 0.2898, 0.1543, 0.6095], ["O", 0.3977, 0.7479, 0.7856], ["Hf", 0.3969, 0.0476, 0.8772], ["N", 0.3281, 0.6609, 0.613], ["Sr", 0.0299, 0.714, 0.9333], ["O", 0.5732, 0.196, 0.9004], ["Hf", 0.1591, 0.6609, 0.6316], ["O", 0.6883, 0.8455, 0.9639], ["O", 0.8103, 0.0717, 0.6691], ["O", 0.7766, 0.5318, 0.8314], ["Hf", 0.177, 0.9532, 0.8258], ["O", 0.6456, 0.3455, 0.9622], ["Hf", 0.8934, 0.6167, 0.795], ["Sr", 0.2549, 0.0199, 0.7458], ["O", 0.4436, 0.8884, 0.8668], ["O", 0.8274, 0.1455, 0.6097], ["Hf", 0.1801, 0.6128, 0.7971], ["O", 0.6651, 0.8545, 0.9093], ["N", 0.9712, 0.6031, 0.6963], ["O", 0.9978, 0.4893, 0.9633], ["O", 0.1541, 0.4285, 0.776], ["Hf", 0.1939, 0.2745, 0.7914], ["Sr", 0.3609, 0.0745, 0.6475], ["Hf", 0.3369, 0.4867, 0.639], ["O", 0.0202, 0.1318, 0.9109], ["Hf", 0.8496, 0.8669, 0.7612], ["O", 0.1913, 0.5253, 0.6616], ["Hf", 0.2086, 0.6919, 0.8714], ["Sr", 0.8298, 0.7307, 0.8606], ["N", 0.2774, 0.0143, 0.9139], ["Sr", 0.6885, 0.1472, 0.7093], ["O", 0.793, 0.1462, 0.8192], ["O", 0.8573, 0.1556, 0.9627], ["O", 0.4155, 0.4078, 0.7968], ["O", 0.3953, 0.0637, 0.8331]]}, "definitions": "The barrier for holes is the channel's valence edge less the insulator's, and that for electrons is the insulator's conduction edge less the channel's. By our own rule, the glass's valence edge passes over one filled level for every 20 anions, which in oxides usually puts it 0.2 to 0.7 eV under the highest, and with nitrogen can put it further. Its conduction edge passes over up to as many empty levels that are spread over fewer than ten atoms.", "run_times": ["r²SCAN and HSE06 on the channel's crystal (8 atoms): 8 s on 16 vCPUs (Intel Xeon).", "melt, quench and vibrations of the glass with PET-MAD, 6 runs (104 atoms): 900 to 2,982 s each on 4 vCPUs (AMD EPYC, Intel Xeon).", "r²SCAN relaxation of the glass in the DFT code, 6 runs (104 atoms): 321 to 3,082 s each on 16 vCPUs (AMD EPYC, Intel Xeon).", "levels of the glass in the DFT code, once with HSE06 and twice with dielectric-dependent PBE0, 6 runs (104 atoms): 497 to 1,099 s each on 16 vCPUs (AMD EPYC, Intel Xeon).", "melt and quench of the insulator on the channel with PET-MAD, 10 runs (278 atoms): 1,179 to 1,968 s each on 16 vCPUs (AMD EPYC).", "r²SCAN relaxation of the stack in the DFT code, 10 runs (374 atoms): 199 to 702 s each on 16 vCPUs (AMD EPYC, Intel Xeon)."]}